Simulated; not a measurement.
{"formula": "Ni2CoV2O8", "space_group": "Cmce", "property": "relaxed structure and formation energy", "method": {"name": "r²SCAN+U (U = 2.4 eV on Ni, 2.3 eV on Co and 1 eV on V)", "program": "dft", "known_error": "On oxides and halides with a U in our tests, it missed measured formation enthalpies by 0.03 eV per atom and volumes by 1% on average. Its competing phases and elements may have used any of our builds. Put on one zero, their energies agreed within 0.13 meV per atom in nine of ten, but about one magnetic run in fifty ended in another state."}, "notes": ["A learned potential took the relaxation's first steps, and DFT finished it. No distortion of lower symmetry was looked for, except any that an order of spins or orbitals brings, so the crystal may be unstable against one.", "The hull is built from a list of measured and predicted phases of these elements, in the same method. Most of those were relaxed by a learned potential and then loosely by DFT, which in a few left the potential's cell as it was.", "The energies of the metals with a U, and of O₂, F₂ and Cl₂, each have a shift that is fitted to measured formation enthalpies.", "A label such as O1 counts that element's sites, in the structure's order.", "The formation energy is relative to Ni's fitted energy, Co's fitted energy, V's fitted energy and O₂'s fitted energy.", "Our list of phases has no other structure of this formula, so none was compared.", "In our tests on oxides, the gap in r²SCAN with a U missed measured ones by 0.5 eV on average, and was about as often too wide as too narrow.", "r²SCAN+U can choose the wrong magnetic order, or give one to a crystal that really has none."], "caution": "Some of these results are doubtful; see the notes after them.", "structure": {"cell": {"a": 5.971, "b": 11.384, "c": 8.273}, "sites": [["Ni", "8e", 0.25, 0.1303, 0.25], ["Co", "4a", 0, 0, 0], ["V", "8f", 0, 0.1247, 0.6177], ["O", "8f", 0, 0.0006, 0.7523], ["O", "8f", 0, 0.2481, 0.2291], ["O", "16g", 0.2311, 0.1194, 0.4982]], "relaxed_in": "r²SCAN+U (U = 2.4 eV on Ni, 2.3 eV on Co and 1 eV on V)", "before_relaxation": {"source": "a guess, made by putting other elements into another crystal's structure, and relaxing or resizing it with learned potentials", "space_group": "Cmce", "cell": {"a": 5.941, "b": 11.372, "c": 8.214}, "sites": [["Ni", "8e", 0.25, 0.1276, 0.25], ["Co", "4a", 0, 0, 0], ["V", "8f", 0, 0.1277, 0.6177], ["O", "8f", 0, 0.0032, 0.7547], ["O", "8f", 0, 0.2436, 0.2303], ["O", "16g", 0.2351, 0.1186, 0.4971]]}}, "values": {"formation_energy_eV_per_atom": -1.903, "energy_above_hull_meV_per_atom": 0, "band_gap_eV": 2.54, "gap_is_direct": true, "least_direct_gap_eV": 2.54, "density_g_per_cm3": 4.8, "volume_Å3_per_atom": 10.81, "magnetic_order": "ferromagnetic", "kind_of_order_is_decided_in_this_method": false, "net_moment_μB_per_formula_unit": 7.0, "dimensions_of_bonding": 3, "is_polar": false, "nearest_neighbours_Å": {"V–O": 1.7, "Ni–O": 2.01, "Co–O": 2.05}, "neighbours": {"Ni": "6 O (2 at 2.01, 2 at 2.06 and 2 at 2.11 Å) [NiO₆ octahedron, angles 86 to 97°]", "Co": "6 O (2 at 2.05 and 4 at 2.10 Å) [CoO₆ octahedron, angles 81 to 99°]", "V": "4 O (2 at 1.70, 1 at 1.72 and 1 at 1.80 Å) [VO₄ tetrahedron]", "O1": "1 V at 1.80 Å, 1 Co at 2.05 Å and 2 Ni at 2.11 Å", "O2": "1 V at 1.72 Å and 2 Ni at 2.01 Å", "O3": "1 V at 1.70 Å, 1 Ni at 2.06 Å and 1 Co at 2.10 Å"}, "shortest_distances_of_other_pairs_Å": {"Ni–Co": 2.95, "Ni–Ni": 2.99, "Ni–V": 3.35, "V–V": 3.44, "Co–V": 3.45}, "lowest_mixture_of_other_formulas": [{"formula": "Ni3V2O8", "space_group": "Cmce", "share_of_atoms": 0.667, "formation_energy_eV_per_atom": -1.895, "structure_is_from": "the Materials Project"}, {"formula": "Co3V2O8", "space_group": "Cmce", "share_of_atoms": 0.333, "formation_energy_eV_per_atom": -1.917, "structure_is_from": "the Materials Project"}], "energy_above_that_mixture_meV_per_atom": 0}, "notes_on_the_results": {"notes": ["Through its 6 O, Ni shares edges with 2 Ni and 2 Co, and corners with 6 V. Through its 6 O, Co shares edges with 4 Ni, and corners with 6 V. Through its 4 O, V shares corners with 6 Ni and 3 Co.", "The relaxed crystal is itself among the listed phases, one built by analogy with a form of Mg₂CoV₂O₈.", "The magnetic order is undecided, since the lowest states are too close to rank with confidence.", "Occupations of the d shells' natural orbitals, out of 1 for each spin, with U = 2.3 eV on Co and 2.4 eV on Ni and 1 eV on V: Ni, majority 1.00 × 3, 0.99 × 2 and minority 0.99 × 3, 0.14 × 2; Co, majority 1.00 × 2, 0.99, 0.98 × 2 and minority 0.99 × 2, 0.13, 0.11, 0.04; V, majority 0.36 × 2, 0.34, 0.31 × 2 and minority 0.34, 0.33, 0.32, 0.27 × 2.", "The electrons with a U may settle in several states, and this is the lowest that a search found in this cell.", "The band gap is direct, at Γ. Both edges of the gap belong to the minority spin. The valence bands are as high at the zone-boundary point k = (0, 1, 0), to within 0.01 eV. Here k is in the reciprocal axes of the conventional cell."]}, "run_times": {"relaxation_and_ground_state": ["The learned potential PET-OMat, first guess at the structure, which DFT may not use (26 atoms): 11 s on 4 vCPUs (AMD EPYC).", "r²SCAN+U single point, 16 runs (26 atoms): from 12 s (24 k-points, light settings) to 52 s (45 k-points, spin-polarised) on 4 vCPUs (AMD EPYC), summing to 7.0 min.", "r²SCAN+U single point, 12 runs (spin-polarised): from 9 s (26 atoms, 24 k-points, light settings) to 60 s (26 atoms, 160 k-points) on 16 vCPUs (AMD EPYC), summing to 4.3 min.", "r²SCAN+U search for the lowest filling of the orbitals, 2 runs (26 atoms, 12 k-points, spin-polarised, light settings): 28 s to 3.0 min each on 4 vCPUs (AMD EPYC).", "r²SCAN+U relaxation (26 atoms, 45 k-points, spin-polarised, 6 steps): 19 s on 16 vCPUs (AMD EPYC).", "r²SCAN+U single point with band energies, 2 runs (26 atoms, 160 k-points, spin-polarised): 21 s (bands at 22 k-points) and 27 s (bands at 46 k-points) on 16 vCPUs.", "Together these used 2.2 vCPU-hours."]}}